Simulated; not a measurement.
{"formula": "Sr3Au3Al", "space_group": "C2/m", "property": "electric field gradients and quadrupole couplings", "method": {"name": "r²SCAN", "program": "dft", "known_error": "These runs use's own PAW data, which differ from the ground state's."}, "notes": ["The gradients are for atoms at rest. Vzz is the tensor's principal value of largest size. A coupling is the size of eQVzz/h, for the isotope's tabulated quadrupole moment Q (Stone, IAEA, INDC(NDS)-0833, 2021). A site's number counts its element's sites in the structure's order.", "Spin–orbit coupling is left out, which can move the gradients at and beside Au. In our tests it moved some heavy elements' by next to nothing, and Bi's in Bi₂Se₃ by over half."], "caution": "Some of these results are doubtful; see the notes after them.", "values": {"sites": {"Sr1": {"Vzz_1e21_V_per_m2": 3.71, "asymmetry": 0.53, "isotope": "87Sr", "quadrupole_coupling_size_MHz": 27.4, "highest_NQR_line_MHz": 4.45}, "Sr2": {"Vzz_1e21_V_per_m2": -1.97, "asymmetry": 0.85, "isotope": "87Sr", "quadrupole_coupling_size_MHz": 14.5, "highest_NQR_line_MHz": 2.27}, "Sr3": {"Vzz_1e21_V_per_m2": -2.46, "asymmetry": 0.65, "isotope": "87Sr", "quadrupole_coupling_size_MHz": 18.1, "highest_NQR_line_MHz": 2.91}, "Au1": {"Vzz_1e21_V_per_m2": -15.0, "asymmetry": 0.37, "Vzz_axis": "along b", "isotope": "197Au", "quadrupole_coupling_size_MHz": 199, "highest_NQR_line_MHz": 102}, "Au2": {"Vzz_1e21_V_per_m2": 14.8, "asymmetry": 0.33, "Vzz_axis": "along b", "isotope": "197Au", "quadrupole_coupling_size_MHz": 196, "highest_NQR_line_MHz": 99.9}, "Au3": {"Vzz_1e21_V_per_m2": -24.0, "asymmetry": 0.68, "Vzz_axis": "towards a neighbouring Al", "isotope": "197Au", "quadrupole_coupling_size_MHz": 317, "highest_NQR_line_MHz": 170}, "Al": {"Vzz_1e21_V_per_m2": 1.63, "asymmetry": 0.42, "isotope": "27Al", "quadrupole_coupling_size_MHz": 5.77, "highest_NQR_line_MHz": 1.68}}}, "structure": {"cell": {"a": 11.846, "b": 4.455, "c": 15.591, "beta": 110.67}, "sites": [["Sr", "4i", 0.019, 0, 0.3848], ["Sr", "4i", 0.1019, 0, 0.921], ["Sr", "4i", 0.2431, 0, 0.2326], ["Au", "4i", 0.3549, 0, 0.4551], ["Au", "4i", 0.3876, 0, 0.9217], ["Au", "4i", 0.4522, 0, 0.7543], ["Al", "4i", 0.2602, 0, 0.5881]], "relaxed_in": "r²SCAN", "starting_structure": "a calculated one from the Alexandria database"}, "ground_state": {"method": "r²SCAN", "program": "dft", "energy_above_hull_meV_per_atom": 29, "magnetic_order": "none"}, "notes_on_the_results": {"notes": ["By Löwdin's projections in the DFT code, Au1's d orbitals hold 9.61 electrons, and dxy + dx²−y² − (dxz + dyz)/2 − dz² is +0.03, with z along the axis of Vzz; Au2's d orbitals hold 9.71 electrons, and dxy + dx²−y² − (dxz + dyz)/2 − dz² is 0.00, with z along the axis of Vzz; Au3's d orbitals hold 9.68 electrons, and dxy + dx²−y² − (dxz + dyz)/2 − dz² is +0.02, with z along the axis of Vzz. These counts move charge from anions to cations, so they compare only between sites with like neighbours, and to about 0.03 electron. A positive imbalance makes Vzz more positive, but uneven p orbitals, which aren't counted, often outweigh it.", "The gradient at Au1, Au2 and Au3 is less sure than the known error says. Those of linear gold(I) were 11 to 38% too small, and those of square-planar gold(III) up to 1.9 mm/s off, most of all where the measured one is near zero.", "At Sr1, Sr2, Sr3 and Al, a coarser mesh of k-points may change the gradient by up to a quarter, or by 0.04 × 10²¹ V/m² where it is small.", "Where the asymmetry is near 1, Vzz's sign and axis say little."]}, "run_times": {"this_property": ["r²SCAN single point with electric field gradients (14 atoms, 540 k-points): 42 s on 16 vCPUs (Intel Xeon).", "r²SCAN single point with electric field gradients on a coarser k-mesh as a check (14 atoms, 288 k-points): 2.9 min on 4 vCPUs (Intel Xeon).", "r²SCAN single point (14 atoms, 288 k-points): 26 s on 16 vCPUs (AMD EPYC).", "Together these used 30 vCPU-minutes."]}}